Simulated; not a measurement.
{"formula": "Ta3Ru", "space_group": "P4/mmm", "property": "optical response and colour of a metal", "method": {"name": "r²SCAN", "program": "dft", "known_error": "In our tests on 21 metals, its reflectance near 633 nm missed the measured one by 4 percentage points in the median, but by 19 to 28 in copper, TiN and AuAl₂, and in an earlier test by 38 in VN."}, "notes": ["The spectrum is that of independent particles, without local fields or spin–orbit coupling. The free electrons' damping isn't calculated, but taken as 0.1 eV. The transitions between bands are smeared by 0.1 eV, and their lifetimes, which would smooth peaks and dips, are left out.", "A reflectance is a flat surface's at normal incidence, and the colour is that of its mirror reflection in daylight. They and ε are means over polarisations. The film is free-standing and has that mean ε, and the sunlight is AM1.5G. The sphere is far smaller than the wavelength, and a value for a range is a mean over photon energy.", "The lowest plasmon is taken as the first energy at which ε₁ rises through zero with an ε₂ under 2, or under 5 if that zero is sharp. The strongest peak of energy loss can lie far higher. Over 8 eV ε₁ often grazes zero, so the plasmon can be many eV wide, and another zero could have counted. Its energy hasn't been tested against measurement."], "structure": {"cell": {"a": 3.201, "c": 6.559}, "sites": [["Ta", "1a", 0, 0, 0], ["Ta", "2h", 0.5, 0.5, 0.2575], ["Ru", "1b", 0, 0, 0.5]], "relaxed_in": "r²SCAN", "starting_structure": "a calculated one from the Alexandria database"}, "values": {"unscreened_plasma_energy_of_free_electrons_eV": 5.43, "least_unscreened_plasma_energy_over_polarisations_eV": 4.36, "polarisation_of_plasmon_and_onset": "across c", "lowest_plasmon_eV": 22.61, "interband_onset_eV": null, "reflectance_percent": {"450 nm": 52, "550 nm": 54, "633 nm": 57, "650 nm": 58}, "permittivity_at_633_nm": {"ε1": -1.2, "ε2": 22}, "interband_ε2": {"0.5 eV": 69, "0.75 eV": 56, "1 eV": 47, "1.25 eV": 37, "1.5 eV": 32, "2 eV": 22, "3 eV": 19, "5 eV": 14}, "plasmonic_quality_−ε1/ε2_at_633_nm": 0.06, "colour_CIELAB": {"L*": 79, "a*": 1, "b*": 2, "C*": 2}, "sunlight_absorbed_by_an_opaque_piece_percent": 38, "daylight_through_a_10_nm_film_percent": 20, "width_of_hyperbolic_range_eV": 0.0, "absorption_of_a_small_sphere_in_water_um2_per_um3": {"400 to 700 nm": 12, "700 to 1350 nm": 4.1}, "mean_interband_ε2_from_800_to_2500_nm": 47}, "ground_state": {"method": "r²SCAN", "program": "dft", "energy_above_hull_meV_per_atom": 0, "magnetic_order": "none"}, "notes_on_the_results": {"notes": ["The free electrons' plasma energy is 5.43 eV (5.9 across c and 4.4 along c). The plasmon is given for light polarised across c, where the crystal conducts best. That polarisation's ε₁ first rises through zero at 2.23 eV, but with an ε₂ of 20 that is too damped to count as a plasmon. The lowest zero that is sharp, or has little loss, is the plasmon at 22.61 eV.", "For light polarised across c, the ε₂ of the transitions between bands is already over 1 at 0.3 eV, the lowest energy that is looked at, so no onset is given. A clear window, in which it stays under 1 just above the plasmon, is looked for only where the plasmon lies under 5 eV.", "At 633 nm, by axis, ε is −3.7 + 21i across c and 3.6 + 25i along c. Depending on the polarisation, it reflects 58% across c and 55% along c, a contrast of 3 points.", "The absorption of a small sphere of it in water has no strong, clear peak between 0.5 and 5 eV, but rises to 38 μm² per μm³ by 5 eV. The sphere's plasmon needs ε₁ near −3.5 and a small ε₂.", "From 1.61 eV to 2.22 eV, ε₁ is negative for one polarisation and positive for another, and that is the widest of several such stretches. But to count as hyperbolic it has to be larger in size than ε₂ in both, and no such range is 0.05 eV wide. Within that stretch it comes nearest at 1.98 eV, where ε is −3.2 + 21i across c and 3.7 + 25i along c."]}, "run_times": {"this_property": ["r²SCAN single point with independent-particle optics (4 atoms, 968 k-points, 41 empty bands): 4.2 min on 4 vCPUs (AMD EPYC)."]}}